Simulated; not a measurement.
{"formula": "HfZrMoPd", "space_group": "F-43m", "property": "optical response and colour of a metal", "method": {"name": "r²SCAN", "program": "dft", "known_error": "In our tests on 21 metals, its reflectance near 633 nm missed the measured one by 4 percentage points in the median, but by 19 to 28 in copper, TiN and AuAl₂, and in an earlier test by 38 in VN."}, "notes": ["The spectrum is that of independent particles, without local fields or spin–orbit coupling. The free electrons' damping isn't calculated, but taken as 0.1 eV. The transitions between bands are smeared by 0.1 eV, and their lifetimes, which would smooth peaks and dips, are left out.", "A reflectance is a flat surface's at normal incidence, and the colour is that of its mirror reflection in daylight. They and ε are means over polarisations. The film is free-standing and has that mean ε, and the sunlight is AM1.5G. The sphere is far smaller than the wavelength, and a value for a range is a mean over photon energy. The dip is the lowest clear local minimum from 390 to 750 nm, and its place is only rough.", "The lowest plasmon is taken as the first energy at which ε₁ rises through zero with an ε₂ under 2, or under 5 if that zero is sharp. The strongest peak of energy loss can lie far higher. Over 8 eV ε₁ often grazes zero, so the plasmon can be many eV wide, and another zero could have counted. Its energy hasn't been tested against measurement."], "structure": {"cell": {"a": 6.614}, "sites": [["Hf", "4a", 0, 0, 0], ["Zr", "4b", 0.5, 0.5, 0.5], ["Mo", "4c", 0.25, 0.25, 0.25], ["Pd", "4d", 0.75, 0.75, 0.75]], "relaxed_in": "r²SCAN", "starting_structure": "a calculated one from the Alexandria database"}, "values": {"unscreened_plasma_energy_of_free_electrons_eV": 3.72, "lowest_plasmon_eV": 10.93, "interband_onset_eV": null, "reflectance_percent": {"450 nm": 51, "550 nm": 57, "633 nm": 60, "650 nm": 62}, "permittivity_at_633_nm": {"ε1": -5.8, "ε2": 21}, "dip_in_reflectance": {"wavelength_nm": 410, "reflectance_percent": 44}, "interband_ε2": {"0.5 eV": 84, "0.75 eV": 74, "1 eV": 65, "1.25 eV": 60, "1.5 eV": 36, "2 eV": 21, "3 eV": 13, "5 eV": 8.7}, "plasmonic_quality_−ε1/ε2_at_633_nm": 0.27, "colour_CIELAB": {"L*": 81, "a*": -1, "b*": 7, "C*": 7}, "sunlight_absorbed_by_an_opaque_piece_percent": 36, "daylight_through_a_10_nm_film_percent": 22, "absorption_of_a_small_sphere_in_water_um2_per_um3": {"400 to 700 nm": 15, "700 to 1350 nm": 3.2}, "mean_interband_ε2_from_800_to_2500_nm": 63}, "ground_state": {"method": "r²SCAN", "program": "dft", "energy_above_hull_meV_per_atom": 56, "magnetic_order": "none"}, "notes_on_the_results": {"notes": ["The mean ε₁ first rises through zero at 0.46 eV, but with an ε₂ of 100 that is too damped to count as a plasmon. The lowest zero that is sharp, or has little loss, is the plasmon at 10.93 eV.", "Up to 8 eV, the mean ε₂ of the transitions between bands has local peaks of 20 at 3.3 eV and 10 at 6.0 eV. It is already over 1 at 0.3 eV, the lowest energy that is looked at, so no onset is given. A clear window, in which it stays under 1 just above the plasmon, is looked for only where the plasmon lies under 5 eV.", "Between 0.5 and 5 eV, a small sphere of it in water absorbs with its most prominent peak at 2.88 eV, where its cross-section for each volume is 22 μm² per μm³ and ε is 0.26 + 13i. By 5 eV that cross-section has risen further, to 60. The sphere's plasmon needs ε₁ near −3.5 and a small ε₂."]}, "run_times": {"this_property": ["r²SCAN single point with independent-particle optics (4 atoms, 9×9×9 k-mesh, 79 bands, k·p interpolation between the k-points): 31 s on 4 vCPUs (AMD EPYC)."]}}